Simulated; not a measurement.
{"formula": "KMn2Cl6", "space_group": "C2/m", "property": "band gap", "method": {"name": "HSE06, without phonons or spin–orbit coupling", "program": "dft", "known_error": "We have no test on such magnets, and in our tests on 44 magnetic insulators of 3d metals HSE06 missed the measured gap by 0.7 eV on average."}, "notes": ["Those differ slightly, which adds to the error of any difference between the runs, and can by itself fail a check.", "The least direct gap is taken within one spin.", "HSE06's band edges were sought on its k-mesh, at points where the ground state's bands lie at or near their edges, and where its own levels pointed to a narrower gap. So a place that symmetry doesn't fix is usually taken from those bands, and is only rough.", "HSE06 can hold up moments and open a false gap in a compound that is really a metal, as many with one d electron or a mixed valence are.", "Coordinates of k are in the reciprocal axes of the conventional cell.", "The remaining notes are on the crystal's structure and ground state.", "r²SCAN+U+rVV10 can choose the wrong magnetic order, or give one to a crystal that really has none."], "caution": "The crystal's structure or ground state is in some doubt; see the notes after the results.", "values": {"band_gap_eV": 0.6, "gap_type": "indirect", "valence_top_at": "zone-boundary point k = (0, 0, 0.5)", "conduction_bottom_at": "near k = (0, 0.68, 0.5)", "least_direct_gap_eV": 0.7, "least_direct_gap_at": "zone-boundary point k = (0.5, 0.5, −0.5)", "sizes_of_the_largest_moments_within_atomic_spheres_μB": {"Mn": 4.17}}, "structure": {"cell": {"a": 6.601, "b": 10.776, "c": 6.721, "beta": 92.99}, "sites": [["K", "2a", 0, 0, 0], ["Mn", "4h", 0, 0.3277, 0.5], ["Cl", "4i", 0.374, 0, 0.294], ["Cl", "8j", 0.1854, 0.186, 0.7123]], "relaxed_in": "r²SCAN+U+rVV10 (U = 1.7 eV on Mn)", "starting_structure": "a calculated one from the Alexandria database"}, "ground_state": {"method": "r²SCAN+U+rVV10", "program": "dft", "energy_above_hull_meV_per_atom": 32, "band_gap_eV": 0.21, "magnetic_order": "ferromagnetic", "kind_of_order_is_decided_in_this_method": false}, "notes_on_the_results": {"notes": ["Both edges belong to the majority spin.", "The remaining notes are on the crystal's structure and ground state.", "The crystal's relaxation began in space group P-31m with 9 atoms in the primitive cell, and didn't keep that symmetry.", "The magnetic order is undecided, since an order that lay near or below parallel spins in rougher runs has no final run on this structure."]}, "run_times": {"this_property": ["HSE06 single point with band energies, 2 runs (9 atoms, 32 k-points, spin-polarised): 22 s (bands at 5 k-points) and 29 s (bands at 7 k-points) on 16 vCPUs.", "PBEsol+U single point, 2 runs (9 atoms, 12 k-points, spin-polarised): 4 s each on 4 vCPUs (Intel Xeon 6975P-C).", "PBEsol+U search for the lowest filling of the orbitals (9 atoms, 12 k-points, spin-polarised, light settings): 7 s on 4 vCPUs (Intel Xeon 6975P-C).", "HSE06 single point with band energies (9 atoms, 32 k-points, bands at 5 k-points, spin-polarised): 4.7 min on 16 vCPUs (AMD EPYC).", "Together these used 89 vCPU-minutes."]}}